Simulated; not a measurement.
{"formula": "HfS2I2", "space_group": "C2/m", "property": "refractive index and optical absorption", "method": {"name": "r²SCAN+rVV10 by independent particles, moved to HSE06's gap, without excitons, local fields, phonons or spin–orbit coupling", "program": "dft", "known_error": "In our tests on 54 crystals with direct gaps over 1.2 eV, it missed the refractive index measured below the gap by 3% on average, while Abbe numbers were about a quarter too high, and absorption near the edge was often only half the measured."}, "notes": ["Local fields would lower the index and the absorption most for light polarised perpendicular to its layers. In our tests on four layered semiconductors, that index less the one within the layers was 0.2 to 0.6 too high, so a large birefringence may be half the real one, and a small one many times too small or of the wrong sign. If p, d or f levels of I form a band edge, spin–orbit coupling mixes them, which can brighten a weak or forbidden transition, though not one that parity forbids, and can shrink the spread between polarisations.", "The onsets share the error of HSE06's gap. In our tests on 150 semiconductors to which it gave 1 to 4 eV, HSE06 missed the measured gap by 0.3 eV on average, and was up to about 1 eV too narrow in ionic ones.", "Coordinates of k are in the reciprocal axes of the conventional cell.", "The remaining notes are on the crystal's structure and ground state.", "The gap in r²SCAN+rVV10 is typically 20 to 30% too narrow, by our tests.", "With spin–orbit coupling a gap in r²SCAN+rVV10 is usually too narrow, so it needn't be nearer the real one than the gap without."], "caution": "Some of these results are doubtful; see the notes after them.", "values": {"refractive_index_at_long_wavelengths": 2.36, "electronic_permittivity": 5.57, "refractive_index_at_589_nm": 2.54, "refractive_index_at_589_nm_by_polarisation": {"nearly perpendicular to the ab plane": 2.42, "at 7° from a": 2.57, "along b": 2.62}, "birefringence_at_long_wavelengths": 0.136, "birefringence_at_589_nm": 0.204, "abbe_number": null, "onset_of_direct_absorption_at_1_per_μm_eV": 2.5, "onset_above_band_gap_eV": 0.1, "onset_of_direct_absorption_at_10_per_μm_eV": 2.88, "direct_absorption_at_589_nm_per_μm": 0, "efficiency_of_an_ideal_solar_cell_0.5_μm_thick_by_direct_absorption_percent": 12.4}, "structure": {"cell": {"a": 7.249, "b": 12.256, "c": 7.45, "beta": 110.29}, "sites": [["Hf", "4g", 0, 0.1356, 0], ["S", "4i", 0.1194, 0, 0.2854], ["S", "4i", 0.2884, 0, 0.111], ["I", "8j", 0.2598, 0.2996, 0.2438]], "relaxed_in": "r²SCAN+rVV10", "starting_structure": "a calculated one, made by putting other elements into a structure from the Materials Project or the Crystallography Open Database and relaxing it with the learned potential PET-OMat"}, "ground_state": {"method": "r²SCAN+rVV10", "program": "dft", "energy_above_hull_meV_per_atom": 37, "magnetic_order": "none"}, "notes_on_the_results": {"notes": ["Every transition is moved up by 0.62 eV, which makes the least direct gap 2.43 eV, as in HSE06. The band gap in HSE06 is 2.40 eV, and without phonons nothing is absorbed between the two.", "The transition across r²SCAN+rVV10's least direct gap, at a point near k = (0.41, 0, −0.51), is weak: its Kane energy 2|p|²/m is 0.05 eV, as a mean over polarisations. The first transition at that point whose mean Kane energy is 1 eV or more lies 2.79 eV higher.", "Some polarisation reaches 1 per μm at 2.44 eV, and at 2.72 eV all of them do, a spread of 0.28 eV. The first polarisation lies at 34° from a and the last at 9° from c, 86° apart.", "Up to 9 eV, the mean ε₂, smoothed by 0.1 eV, has peaks of 9.7 at 5.8 eV and 7.0 at 6.8 eV.", "The mean index rises by 0.3200 from 656 to 486 nm, for an Abbe number of 4.8, which doesn't count, since the crystal absorbs at or near those wavelengths.", "Sunlight (AM1.5G) offers 7.5 mA/cm² above the band gap of 2.40 eV, of which a film 500 nm thick on a mirror, with no reflection at its front, absorbs 6.4. With only the radiative loss of a perfect absorber with that gap, a film's efficiency would be 12.4%.", "Spin–orbit coupling, which is left out, narrows the least direct gap by 0.15 eV, and may move the onsets by as much."]}, "run_times": {"this_property": ["HSE06 single point with band energies (10 atoms, 36 k-points, bands at 6 k-points): 45 s on 16 vCPUs (Intel Xeon).", "r²SCAN+rVV10 single point with independent-particle optics (10 atoms, 63 k-points, 137 bands, k·p interpolation between the k-points): 74 s on 4 vCPUs (Intel Xeon).", "r²SCAN+rVV10 single point with independent-particle optics (10 atoms, 63 k-points, 1 k-point for the optics, 30 empty bands): 42 s on 4 vCPUs (Intel Xeon).", "Together these used 20 vCPU-minutes."]}}